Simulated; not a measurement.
{"formula": "RbMo3Se3", "space_group": "P6_3/m", "property": "optical response and colour of a metal", "method": {"name": "r²SCAN", "program": "dft", "known_error": "In our tests on 21 metals, its reflectance near 633 nm missed the measured one by 4 percentage points in the median, but by 19 to 28 in copper, TiN and AuAl₂, and in an earlier test by 38 in VN."}, "notes": ["The spectrum is that of independent particles, without local fields or spin–orbit coupling. The free electrons' damping isn't calculated, but taken as 0.1 eV. The transitions between bands are smeared by 0.1 eV, and their lifetimes, which would smooth peaks and dips, are left out.", "A reflectance is a flat surface's at normal incidence, and the colour is that of its mirror reflection in daylight. They and ε are means over polarisations. The film is free-standing and has that mean ε, and the sunlight is AM1.5G. The sphere is far smaller than the wavelength, and a value for a range is a mean over photon energy. The dip is the lowest clear local minimum from 390 to 750 nm, and its place is only rough.", "The lowest plasmon is taken as the first energy at which ε₁ rises through zero with an ε₂ under 2, or under 5 if that zero is sharp. The strongest peak of energy loss can lie far higher."], "caution": "Some of these results are doubtful; see the notes after them.", "values": {"unscreened_plasma_energy_of_free_electrons_eV": 1.69, "least_unscreened_plasma_energy_over_polarisations_eV": 0.02, "polarisation_of_plasmon_and_onset": "along c", "lowest_plasmon_eV": 0.79, "interband_onset_eV": 1.96, "width_of_clear_window_above_plasmon_eV": 1.17, "reflectance_percent": {"450 nm": 41, "550 nm": 37, "633 nm": 33, "650 nm": 33}, "permittivity_at_633_nm": {"ε1": 14, "ε2": 2.5}, "dip_in_reflectance": {"wavelength_nm": 400, "reflectance_percent": 37}, "interband_ε2": {"0.5 eV": 0.0, "0.75 eV": 0.0, "1 eV": 0.0, "1.25 eV": 0.03, "1.5 eV": 2.6, "2 eV": 2.6, "3 eV": 13, "5 eV": 9.7}, "colour_CIELAB": {"L*": 67, "a*": 0, "b*": -5, "C*": 5}, "sunlight_absorbed_by_an_opaque_piece_percent": 66, "daylight_through_a_10_nm_film_percent": 40, "width_of_hyperbolic_range_eV": 0.43, "absorption_of_a_small_sphere_in_water_um2_per_um3": {"400 to 700 nm": 5.6, "700 to 1350 nm": 0.99}, "mean_interband_ε2_from_800_to_2500_nm": 0.34}, "structure": {"cell": {"a": 9.424, "c": 4.493}, "sites": [["Rb", "2c", "1/3", "2/3", 0.25], ["Mo", "6h", 0.0277, 0.1734, 0.25], ["Se", "6h", 0.3471, 0.2907, 0.25]], "relaxed_in": "r²SCAN", "starting_structure": "a calculated one from the Materials Project"}, "ground_state": {"method": "r²SCAN", "program": "dft", "energy_above_hull_meV_per_atom": 0, "magnetic_order": "none"}, "notes_on_the_results": {"notes": ["The free electrons' plasma energy is 1.69 eV (0.0 across c and 2.9 along c). The plasmon is given for light polarised along c, where the crystal conducts best. With the transitions between bands, the lowest plasmon lies at 0.79 eV, where that polarisation's ε₁ rises through zero and ε₂, with the free electrons' part, is 1.7. By axis, the lowest plasmons are: none under 8 eV (a zero at 4.32 eV is too damped) across c and 0.79 eV along c.", "Up to 8 eV, the mean ε₂ of the transitions between bands has local peaks of 3.8 at 1.7 eV, 16 at 2.9 eV, 15 at 4.1 eV and 14 at 5.2 eV. For light polarised along c, the ε₂ of the transitions between bands first reaches 1 at 1.96 eV. It stays under 1 from the plasmon up to 1.96 eV, which is a clear window of 1.17 eV.", "At 633 nm, by axis, ε is 10 + 3.2i across c and 22 + 1.1i along c. Depending on the polarisation, it reflects 29% across c and 42% along c, a contrast of 13 points.", "Between 0.5 and 5 eV, a small sphere of it in water absorbs with its most prominent peak at 4.60 eV, where its cross-section for each volume is 47 μm² per μm³ and ε is −0.38 + 7.9i for the polarisation that absorbs most. The sphere's plasmon needs ε₁ near −3.5 and a small ε₂.", "From 0.3 eV, the lowest energy that is looked at, to 0.73 eV the crystal is hyperbolic: ε₁ is negative for one polarisation and positive for another, and in both larger in size than ε₂. The loss matters least at 0.46 eV, where ε is 10 + 0.00i across c and −26 + 8.4i along c. Its upper end is set by the negative ε₁, and just beyond it ε is −2.0 + 2.1i along c.", "Its free electrons move almost only along one direction. Such a metal often opens a gap by a Peierls distortion, which needs a larger cell or less symmetry than the relaxation allows.", "The remaining notes are on the crystal's structure and ground state.", "The ground state's bands, in r²SCAN, touch or overlap only slightly, and that functional can close a real gap."]}, "run_times": {"this_property": ["r²SCAN single point with independent-particle optics (14 atoms, 128 k-points, 126 empty bands): 93 min on 4 vCPUs (AMD EPYC)."]}}